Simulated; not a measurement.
{"formula": "Ni2PtF8", "space_group": "C2/m", "property": "electric field gradients and quadrupole couplings", "method": {"name": "r²SCAN+U (U = 2.4 eV on Ni)", "program": "our DFT code", "known_error": "In our tests on 74 crystals, none a known magnet or with a U, 83 quadrupole couplings lay typically 10% from the measured ones, but small ones can be far off, and in four salts with nearly degenerate d orbitals Fe's Mössbauer splittings were mostly 1.6 to 3 times too large."}, "notes": ["The gradients are for atoms at rest. Vzz is the tensor's principal value of largest size. A coupling is the size of eQVzz/h, for the isotope's tabulated quadrupole moment Q (Stone, IAEA, INDC(NDS)-0833, 2021). A site's number counts its element's sites in the structure's order.", "Spin–orbit coupling is left out, which can move the gradients at and beside Pt. In our tests it moved some heavy elements' by next to nothing, and Bi's in Bi₂Se₃ by over half.", "The gradient at Ni is less sure than the known error says. In our repeats of gradients over 0.3 × 10²¹ V/m² that passed our other checks, our DFT code's and VASP's sizes differed by over a quarter at 17 of 48 sites of Ni and 12 of 44 of Ir, against 4% of all others.", "The gradients are those of the magnetic state, whose order, uneven filling of the orbitals or slight distortion can give a site a gradient or an asymmetry that the structure's symmetry forbids. Where it makes a site's atoms differ, the largest is given. An NQR line leaves out the hyperfine field of that order, which would split it.", "The remaining notes are on the crystal's structure and ground state.", "In our tests on five chlorides and bromides, the gap in r²SCAN with a U was up to 1.5 eV too narrow. We have tested no fluoride, whose gap may be several eV too narrow.", "With spin–orbit coupling a gap in r²SCAN+U is usually too narrow, so it needn't be nearer the real one than the gap without.", "r²SCAN+U can choose the wrong magnetic order, or give one to a crystal that really has none."], "caution": "Some of these results are doubtful; see the notes after them.", "values": {"sites": {"Ni": {"Vzz_1e21_V_per_m2": 2.87, "asymmetry": 0.99, "isotope": "61Ni", "quadrupole_coupling_size_MHz": 11.2, "highest_NQR_line_MHz": 6.47}, "Pt": {"Vzz_1e21_V_per_m2": null}, "F1": {"Vzz_1e21_V_per_m2": 23.2, "asymmetry": 0.21}, "F2": {"Vzz_1e21_V_per_m2": -9.95, "asymmetry": 0.68}, "F3": {"Vzz_1e21_V_per_m2": 23.2, "asymmetry": 0.18}}}, "structure": {"cell": {"a": 9.28, "b": 6.744, "c": 4.144, "beta": 92.19}, "sites": [["Ni", "4i", 0.3834, 0, 0.2309], ["Pt", "2a", 0, 0, 0], ["F", "4i", 0.1735, 0, 0.2765], ["F", "4i", 0.4031, 0, 0.7374], ["F", "8j", 0.1046, 0.2033, 0.7696]], "relaxed_in": "r²SCAN+U (U = 2.4 eV on Ni)", "starting_structure": "a calculated one from the Alexandria database"}, "ground_state": {"method": "r²SCAN+U", "program": "our DFT code", "energy_above_hull_meV_per_atom": 67, "magnetic_order": "antiferromagnetic"}, "notes_on_the_results": {"notes": ["In 10²¹ V/m², Vzz comes out as −6.39 (asymmetry 0.19) at Pt. That isn't given as a value, since it's what is left of large parts that cancel, on which our codes have disagreed.", "By Löwdin's projections, Ni's d orbitals hold 8.17 electrons, and dxy + dx²−y² − (dxz + dyz)/2 − dz² is +0.01, with z along the axis of Vzz. These counts move charge from anions to cations, so they compare only between sites with like neighbours, and to about 0.03 electron. A positive imbalance makes Vzz more positive, but uneven p orbitals, which aren't counted, often outweigh it.", "Where the asymmetry is near 1, Vzz's sign and axis say little."]}, "run_times": {"this_property": ["Our DFT code, r²SCAN+U single point with electric field gradients (22 atoms, 168 k-points, spin-polarised): 77 s on 16 vCPUs (AMD EPYC).", "Our DFT code, r²SCAN+U single point (22 atoms, 168 k-points, spin-polarised): 86 s on 16 vCPUs (AMD EPYC).", "Together these used 43 vCPU-minutes."]}}